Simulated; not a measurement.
{"formula": "Ca4IrO6", "space_group": "R-3c", "property": "Bader charges", "method": {"name": "r²SCAN, with Bader's analysis of the density", "program": "our DFT code", "known_error": "In our tests on over 100 crystals, our DFT code's and VASP's mean charges of an element differed by 0.01 e in the median, and by about 0.3 e at most, in perchlorates, where our DFT code's match a calculation with all the electrons."}, "notes": ["Sites are numbered by element in the order of the structure's list, and are given only where an element's atoms differ by 0.05 e or more.", "A Bader charge is not an oxidation state: in a salt it's usually smaller, and in an alloy it also counts how the atoms share the space.", "Our own script averages the atoms' charges, and gives any maximum of the density on a bond between two like atoms of a non-metal or metalloid to those atoms.", "Electrons between the atoms, as in an electride, count as an atom's unless the density has a maximum there.", "The values leave out spin–orbit coupling.", "The remaining notes are on the crystal's structure and ground state.", "The ground state's two gaps alone don't show whether spin–orbit coupling has inverted the bands.", "Without a U, r²SCAN can turn an insulating oxide or halide with moments into a metal.", "The magnetic orders were compared without spin–orbit coupling, which is strong on Ir, and can change which is lowest.", "r²SCAN can give a metal moments that are too large, or that the real one lacks, and can choose the wrong order."], "caution": "The crystal's structure or ground state is in some doubt; see the notes after the results.", "structure": {"cell": {"a": 9.328, "c": 11.144}, "sites": [["Ca", "6a", 0, 0, 0.25], ["Ca", "18e", 0.3615, 0, 0.25], ["Ir", "6b", 0, 0, 0], ["O", "36f", 0.0321, 0.1918, 0.3959]], "relaxed_in": "r²SCAN", "starting_structure": "a measured one from the Crystallography Open Database"}, "values": {"mean_charges_e": {"Ca": 1.56, "Ir": 1.58, "O": -1.3}, "charges_of_unlike_sites_e": {"Ca1": 1.49, "Ca2": 1.58}, "mean_basin_volumes_Å3": {"Ca": 11.7, "Ir": 11.6, "O": 13.6}}, "ground_state": {"method": "r²SCAN", "program": "our DFT code", "energy_above_hull_meV_per_atom": 30, "magnetic_order": "ferromagnetic", "kind_of_order_is_decided_in_this_method": false}, "notes_on_the_results": {"notes": ["The remaining notes are on the crystal's structure and ground state.", "The magnetic order is undecided, since the lowest states are too close to rank with confidence.", "A distortion to a lower symmetry strains the crystal by up to 1.0% and shifts atoms by up to 0.03 Å, which is averaged out in the structure that is given."]}, "run_times": {"this_property": ["Our DFT code, r²SCAN single point with Bader charges (22 atoms, 320 k-points, spin-polarised): 55 s on 16 vCPUs (AMD EPYC)."]}}